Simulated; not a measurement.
{"formula": "SrSi7P10", "space_group": "P1", "property": "phonon spectrum", "method": {"name": "harmonic phonons by finite displacements in r²SCAN", "program": "The DFT code for the forces and phonopy 4.13 for the dynamical matrices, with our own scripts for the force constants, their interpolation and the sums", "known_error": "In our tests of r²SCAN on insulators without moments, the highest optical frequency at Γ, without any longitudinal shift, was typically 1.3% from the measured one (91 crystals) and the entropy at 298 K 1.2% (62), with nine in ten within about 6 and 4%, but one soft polar mode was 30% too low. Those tests had phonopy's usual interpolation, and not this one, which hasn't been tested against measurement. It's least sure for the softest sound waves, which it can make too stiff or too soft, and so for the displacements, above all in layers, chains or molecules."}, "notes": ["The force constants are from frozen waves at 8 distinct wavevectors, on a superlattice that is at least 12 Å across.", "The LO–TO splitting is from Born charges and ε∞ found by perturbation theory with r²SCAN.", "The optical frequencies at Γ are without the shift of the longitudinal modes.", "The sums over the modes are given whether or not the crystal survives to each temperature, and leave out anharmonicity and thermal expansion.", "An instability between the calculated wavevectors could be missed, as could a weak one to a uniform strain.", "The Debye temperature is that of a Debye spectrum with the same mean frequency, and can lie far from the usual one, which rests on the sound waves.", "Wavevectors q are in the reciprocal axes of the conventional cell."], "values": {"has_imaginary_modes": false, "highest_frequency_cm-1": 540, "optical_frequencies_at_gamma_cm-1": [50, 58, 67, 112, 130, 138, 143, 147, 156, 159, 168, 176, 178, 188, 195, 199, 206, 208, 218, 223, 234, 245, 253, 291, 314, 320, 338, 342, 353, 358, 415, 424, 432, 436, 442, 445, 454, 457, 463, 466, 473, 474, 480, 488, 489, 495, 506, 508, 512, 517, 523], "highest_longitudinal_frequency_at_gamma_cm-1": 537, "frequencies_at_zone_boundary_cm-1": {"q = (0, 0, 1/2)": [42, 52, 62, 65, 77, 96, 111, 117, 131, 138, 146, 150, 154, 159, 172, 179, 184, 190, 195, 201, 208, 215, 226, 236, 248, 252, 289, 295, 326, 341, 345, 357, 376, 408, 427, 432, 438, 439, 445, 451, 462, 462, 467, 471, 476, 479, 486, 492, 498, 505, 513, 518, 525, 532], "q = (1/2, 1/2, 0)": [43, 54, 65, 79, 105, 115, 123, 131, 135, 143, 145, 153, 160, 165, 175, 177, 180, 182, 190, 194, 202, 213, 220, 226, 239, 252, 291, 314, 319, 331, 343, 349, 376, 415, 418, 434, 444, 447, 450, 452, 461, 462, 470, 473, 478, 483, 486, 491, 502, 504, 509, 515, 525, 531], "q = (0, 1/2, 0)": [43, 49, 65, 70, 82, 96, 120, 124, 125, 129, 142, 144, 154, 158, 161, 171, 184, 188, 196, 203, 213, 219, 234, 241, 246, 254, 282, 295, 336, 349, 353, 358, 360, 410, 420, 426, 432, 444, 450, 456, 461, 465, 467, 473, 476, 479, 481, 492, 496, 506, 509, 517, 521, 540], "q = (1/2, 0, 0)": [43, 60, 61, 93, 106, 116, 118, 124, 135, 145, 148, 156, 158, 162, 171, 176, 180, 186, 190, 194, 198, 208, 217, 229, 238, 253, 293, 306, 322, 338, 344, 358, 371, 414, 427, 432, 443, 444, 449, 451, 456, 461, 465, 470, 478, 484, 492, 497, 504, 508, 511, 513, 517, 535], "q = (1/2, 1/2, 1/2)": [45, 56, 62, 96, 103, 112, 117, 121, 132, 139, 150, 150, 157, 163, 167, 176, 182, 187, 190, 199, 207, 212, 222, 237, 245, 253, 297, 309, 311, 326, 336, 362, 372, 412, 424, 436, 443, 447, 449, 457, 464, 465, 468, 473, 478, 482, 486, 491, 500, 506, 508, 511, 518, 534], "q = (0, 1/2, 1/2)": [46, 53, 63, 79, 82, 93, 107, 116, 123, 127, 133, 141, 155, 163, 168, 180, 182, 190, 198, 206, 215, 225, 234, 243, 243, 258, 287, 289, 331, 345, 356, 359, 368, 408, 419, 428, 436, 445, 449, 452, 462, 463, 465, 472, 477, 480, 484, 496, 499, 507, 509, 516, 522, 529], "q = (1/2, 0, 1/2)": [46, 51, 61, 92, 99, 113, 118, 123, 140, 141, 146, 150, 152, 162, 166, 174, 182, 191, 198, 202, 209, 218, 222, 228, 230, 252, 298, 305, 320, 332, 343, 353, 371, 415, 425, 435, 440, 442, 451, 454, 461, 464, 468, 471, 478, 485, 491, 499, 502, 505, 512, 514, 515, 527]}, "dispersion_cm-1": {"(ζ, 0, 0)": {"ζ = 0": [0, 0, 0, 53, 62, 67, 112, 130, 138, 144, 149, 156, 160, 168, 177, 178, 188, 195, 199, 206, 208, 220, 224, 234, 245, 254, 291, 314, 320, 338, 342, 353, 358, 415, 424, 432, 437, 441, 445, 454, 457, 463, 466, 473, 476, 484, 488, 494, 498, 507, 512, 516, 518, 524], "ζ = 1/4*": [41, 51, 57, 68, 75, 97, 118, 131, 138, 144, 150, 154, 158, 165, 170, 176, 180, 185, 194, 197, 208, 211, 224, 235, 241, 253, 294, 314, 325, 335, 346, 352, 360, 416, 426, 431, 438, 444, 449, 454, 458, 462, 467, 472, 478, 481, 487, 496, 502, 507, 509, 515, 518, 530], "ζ = 1/2": [43, 60, 61, 93, 106, 116, 118, 124, 135, 145, 148, 156, 158, 162, 171, 176, 180, 186, 190, 194, 198, 208, 217, 229, 238, 253, 293, 306, 322, 338, 344, 358, 371, 414, 427, 432, 443, 444, 449, 451, 456, 461, 465, 470, 478, 484, 492, 497, 504, 508, 511, 513, 517, 535]}, "(0, ζ, 0)": {"ζ = 0": [0, 0, 0, 51, 58, 75, 112, 130, 138, 143, 148, 156, 159, 168, 176, 178, 188, 196, 199, 206, 208, 219, 224, 234, 246, 253, 291, 314, 320, 338, 342, 353, 358, 415, 424, 433, 436, 442, 446, 454, 458, 463, 466, 473, 475, 481, 488, 489, 496, 507, 509, 514, 518, 537], "ζ = 1/4*": [35, 39, 54, 63, 66, 81, 116, 120, 128, 138, 145, 149, 158, 163, 171, 179, 185, 190, 199, 204, 212, 218, 227, 241, 247, 251, 288, 298, 335, 343, 347, 353, 359, 412, 425, 427, 433, 443, 449, 456, 459, 463, 467, 472, 476, 480, 485, 490, 496, 506, 509, 515, 520, 538], "ζ = 1/2": [43, 49, 65, 70, 82, 96, 120, 124, 125, 129, 142, 144, 154, 158, 161, 171, 184, 188, 196, 203, 213, 219, 234, 241, 246, 254, 282, 295, 336, 349, 353, 358, 360, 410, 420, 426, 432, 444, 450, 456, 461, 465, 467, 473, 476, 479, 481, 492, 496, 506, 509, 517, 521, 540]}, "(0, 0, ζ)": {"ζ = 0": [0, 0, 0, 50, 63, 71, 112, 129, 138, 143, 147, 156, 159, 168, 176, 178, 188, 196, 199, 207, 208, 218, 223, 234, 245, 253, 291, 314, 320, 338, 342, 353, 358, 415, 424, 432, 437, 443, 445, 454, 457, 463, 466, 473, 474, 480, 487, 491, 495, 508, 511, 517, 522, 532], "ζ = 1/4*": [30, 40, 53, 58, 68, 80, 108, 123, 133, 138, 148, 156, 159, 164, 171, 177, 188, 193, 197, 202, 213, 216, 226, 234, 247, 252, 290, 303, 323, 339, 343, 355, 368, 411, 425, 432, 438, 441, 445, 452, 461, 462, 466, 472, 477, 478, 487, 491, 497, 507, 511, 517, 524, 532], "ζ = 1/2": [42, 52, 62, 65, 77, 96, 111, 117, 131, 138, 146, 150, 154, 159, 172, 179, 184, 190, 195, 201, 208, 215, 226, 236, 248, 252, 289, 295, 326, 341, 345, 357, 376, 408, 427, 432, 438, 439, 445, 451, 462, 462, 467, 471, 476, 479, 486, 492, 498, 505, 513, 518, 525, 532]}}, "density_of_states": {"bin_width_cm-1": 40, "percent_of_modes": [0, 7, 6, 11, 12, 9, 3, 4, 7, 2, 7, 16, 13, 3]}, "mean_frequency_cm-1": 302, "mean_frequency_by_element_cm-1": {"Sr": 59, "Si": 351, "P": 292}, "debye_temperature_of_the_mean_frequency_K": 579, "widest_gap_cm-1": 30, "branch_groups": [{"branches": 26, "range_cm-1": [0, 258], "kinetic_energy_percent": {"P": 58, "Si": 31, "Sr": 12}}, {"branches": 7, "range_cm-1": [282, 376], "kinetic_energy_percent": {"P": 88, "Si": 12}}, {"branches": 21, "range_cm-1": [406, 540], "kinetic_energy_percent": {"Si": 58, "P": 42}}], "zero_point_energy_meV_per_atom": 56.1, "vibrational_free_energy_meV_per_atom": {"50 K": 56, "100 K": 54, "200 K": 43, "298 K": 23, "600 K": -74, "1000 K": -260}, "vibrational_entropy_J_per_K_mol_atoms": {"50 K": 1.9, "100 K": 6.2, "200 K": 15.1, "298 K": 22.6, "600 K": 38.2, "1000 K": 50.5}, "isochoric_heat_capacity_J_per_K_mol_atoms": {"50 K": 3.7, "100 K": 9.1, "200 K": 16.8, "298 K": 20.4, "600 K": 23.6, "1000 K": 24.5}, "isochoric_specific_heat_at_298_K_J_per_g_K": 0.618, "mean_on_site_force_constant_N_per_m": {"Sr": 21, "Si": 242, "P": 190}, "rms_displacement_along_one_axis_at_298_K_Å": {"Sr": 0.169, "Si": 0.083, "P": 0.088}, "rms_displacement_along_one_axis_at_0_K_Å": {"Sr": 0.059, "Si": 0.049, "P": 0.05}, "rms_displacement_by_axis_at_298_K_Å": {"Sr": {"a": 0.173, "b": 0.157, "c": 0.183}, "Si": {"a": 0.082, "b": 0.083, "c": 0.083}, "P": {"a": 0.09, "b": 0.086, "c": 0.086}}}, "structure": {"cell": {"a": 6.185, "b": 8.095, "c": 8.193, "alpha": 106.77, "beta": 99.14, "gamma": 105.19}, "sites": [["Sr", "1a", -0.0001, 0.0031, 0.0009], ["Si", "1a", 0.0431, 0.8233, 0.4481], ["Si", "1a", 0.2342, 0.5837, 0.0865], ["Si", "1a", 0.4197, 0.2963, 0.7406], ["Si", "1a", 0.4875, 0.6384, 0.5226], ["Si", "1a", 0.5702, 0.0096, 0.363], ["Si", "1a", 0.6662, 0.3803, 0.1713], ["Si", "1a", 0.9501, 0.4617, 0.6196], ["P", "1a", 0.1027, 0.3513, 0.8182], ["P", "1a", 0.2136, 0.7252, 0.6468], ["P", "1a", 0.28, 0.092, 0.4569], ["P", "1a", 0.3508, 0.4269, 0.2509], ["P", "1a", 0.443, 0.8462, 0.081], ["P", "1a", 0.5452, 0.1608, 0.9139], ["P", "1a", 0.6722, 0.5546, 0.7285], ["P", "1a", 0.7579, 0.9046, 0.5586], ["P", "1a", 0.8392, 0.2518, 0.3473], ["P", "1a", 0.9161, 0.6389, 0.1644]], "relaxed_in": "r²SCAN", "starting_structure": "a calculated one from the Open Quantum Materials Database"}, "ground_state": {"method": "r²SCAN", "program": "dft", "energy_above_hull_meV_per_atom": 0, "magnetic_order": "none"}, "notes_on_the_results": {"notes": ["For the interpolation, each force constant, apart from the dipoles' part, which is summed by Ewald's method, is shared among its pair's periodic images, with weights that fall as the seventh power of their distance, and the shares are then adjusted to meet Born and Huang's conditions of rotational invariance and zero stress. That leaves the modes at the superlattice's own wavevectors as they were calculated.", "The zone's boundary is listed only where a wave doubles the cell. The softest mode there has 75% of its kinetic energy on Sr and 16% on P, and moves the atoms mostly along a. Sr moves furthest.", "The dispersion's lines are in the reciprocal axes of the conventional cell, and run from Γ up to the wave that doubles the primitive cell. A point with * is interpolated, which is least sure for the lowest branches, and can make a real mode imaginary, or an imaginary one real. At ζ = 0 the longitudinal modes have their shift for that direction.", "The remaining notes are on the crystal's structure and ground state.", "At its size, the gap in r²SCAN is typically 20 to 40% too narrow, by our tests, and can be under half the real one."]}, "run_times": {"this_property": ["r²SCAN single point, 487 runs: from 8 s (18 atoms, 96 k-points) to 58 s (36 atoms, 48 k-points) on 16 vCPUs (AMD EPYC), summing to 3.4 h.", "r²SCAN DFPT permittivity and Born charges with their ground state (18 atoms, 80 k-points, further k-points of its own for the field's response): 1.7 min on 16 vCPUs (AMD EPYC).", "phonopy, phonon spectrum and thermal properties from given force constants (18 atoms): 20 s on 4 vCPUs (Intel Xeon).", "phonopy, phonon spectrum and thermal properties from given force constants (18 atoms): 55 s on 1 vCPU (Intel Xeon).", "phonopy, phonon density of states from given force constants (18 atoms): 18 s on 1 vCPU (Intel Xeon).", "phonopy, phonon dispersion from given force constants (18 atoms): 1 s on 1 vCPU (Intel Xeon).", "Together these used 54 vCPU-hours."]}}